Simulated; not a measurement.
{"formula": "Sn2P2S6", "space_group": "Pc", "property": "relaxed structure and ground state", "method": {"name": "PBEsol", "program": "dft", "in_general": "The crystal is relaxed with density functional theory in a plane-wave PAW code, using PBEsol, a GGA functional, with spin. DFT starts from a learned potential's guess (PET-MAD or PET-OMat) where that lies near the starting structure, and from the starting structure too where the guess goes far. A few collinear magnetic orders are tried wherever a moment survives, and the relaxation keeps the starting symmetry unless such an order lowers it. All this is at 0 K, for perfectly ordered crystals, without zero-point energy, spin–orbit coupling, a Hubbard U or long-range dispersion forces."}, "notes": ["Its formula, as written here, counts as 2 formula units."], "values": {"volume_Å3_per_atom": 22.21, "density_g_per_cm3": 3.68, "formation_energy_eV_per_atom": -0.384, "band_gap_eV": 1.58, "least_direct_gap_eV": 1.78, "magnetic_order": "none"}, "structure": {"cell": {"a": 6.497, "b": 7.445, "c": 11.133, "beta": 124.45}, "sites": [["Sn", "2a", 0, 0.118, 0], ["Sn", "2a", 0.4338, 0.3726, 0.5001], ["P", "2a", 0.0663, 0.3624, 0.6581], ["P", "2a", 0.3306, 0.1449, 0.7936], ["S", "2a", 0.1062, 0.054, 0.2823], ["S", "2a", 0.2968, 0.4444, 0.1667], ["S", "2a", 0.4839, 0.0637, 0.6852], ["S", "2a", 0.5748, 0.2498, 0.9941], ["S", "2a", 0.8258, 0.2472, 0.4604], ["S", "2a", 0.9016, 0.4459, 0.758]], "relaxed_in": "PBEsol", "starting_structure": "a measured one from the Crystallography Open Database", "before_relaxation": {"space_group": "Pc", "cell": {"a": 6.513, "b": 7.488, "c": 11.31, "beta": 124}, "sites": [["Sn", "2a", 0, 0.1144, 0], ["Sn", "2a", 0.4363, 0.3755, 0.5009], ["P", "2a", 0.0682, 0.3608, 0.6566], ["P", "2a", 0.322, 0.1447, 0.7904], ["S", "2a", 0.0979, 0.052, 0.278], ["S", "2a", 0.2975, 0.4483, 0.1672], ["S", "2a", 0.4813, 0.0633, 0.6877], ["S", "2a", 0.5606, 0.2437, 0.9879], ["S", "2a", 0.8361, 0.2511, 0.4628], ["S", "2a", 0.8992, 0.4462, 0.7518]]}}, "measured": ["Measured at an unlisted temperature: a = 6.513 Å, b = 7.488 Å, c = 11.310 Å and β = 124.00° (Zeitschrift für Naturforschung B 29, 312, 1974; COD 7222638). The relaxed volume is 2.9% smaller. In the measured cell, the relaxed fractional coordinates put every atom within 0.08 Å of its measured place."], "notes_on_the_results": {"notes": ["Relaxed Sn₂P₂S₆ (its formula unit is taken as SnPS₃): space group Pc, 20 atoms in the primitive cell, 22.21 Å³ per atom, 3.68 g/cm³", "Neighbours: Sn1 and Sn2 have 8 S at 2.81 to 3.42 Å [1 more S at 3.83 to 3.90 Å]. P1 and P2 have 3 S at 2.03 to 2.04 Å and 1 P at 2.22 Å. S1, S2 and S3 have 1 P at 2.03 to 2.04 Å and 3 Sn at 2.82 to 3.33 Å. S4 and S5 have 1 P at 2.03 Å and 2 Sn at 2.88 to 2.97 Å. S6 has 1 P at 2.03 Å and 3 Sn (1 at 2.81, 1 at 3.24 and 1 at 3.42 Å). The shortest Sn–P distance is 3.35 Å.", "DFT ends in this structure both from the starting structure and from a learned potential's guess.", "Formation energy: −0.384 eV per atom, from white Sn (space group I4_1/amd; PBEsol puts this form 26 meV per atom lower than grey Sn), black P (space group Cmce; measured enthalpies usually start from red P or else from white P, which lies higher) and orthorhombic S₈ (space group Fddd).", "Magnetism: no moments survive from a start with parallel spins.", "Band gap (PBEsol): 1.58 eV, indirect, from a point near k = (0, 0.34, 0) to a point near k = (0.5, 0.29, 0). The least direct gap is 1.78 eV, at a point near k = (0.4, 0, −0.62). Here k is in the reciprocal axes of the conventional cell."]}, "run_times": {"this_calculation": ["PBEsol single point, 2 runs (20 atoms, 24 k-points, spin-polarised): 20 to 23 s each on 4 vCPUs (Intel Xeon).", "PBEsol relaxation, 2 runs (20 atoms): 13 s (24 k-points, 10 steps) and 26 s (96 k-points, 5 steps) on 16 vCPUs (AMD EPYC).", "PBEsol relaxation, 2 runs (20 atoms, 18 k-points, 5 steps): 18 to 19 s each on 4 vCPUs (Intel Xeon).", "PBEsol single point with band energies, 2 runs (20 atoms, 24 k-points): 10 s (bands at 41 k-points) and 32 s (bands at 74 k-points) on 16 vCPUs.", "PBEsol single point with band energies, 2 runs (20 atoms, 24 k-points): 14 s (bands at 15 k-points) and 20 s (bands at 24 k-points) on 4 vCPUs (Intel Xeon).", "Together these used 29 vCPU-minutes."]}}